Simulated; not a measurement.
{"formula": "TiPd6Pt", "space_group": "P4/mmm", "property": "orbital make-up of the electronic states", "method": {"name": "r²SCAN, with Löwdin's projections of the states", "program": "our DFT code", "known_error": "In our tests on 61 crystals, our DFT code and VASP agreed within 0.05 eV on a centre and 1 point on a share nine times in ten, but another choice of orbitals often changes a share by 10 to 60% of itself, and typically moves a centre by 0.1 eV, or by 0.3 for an early metal's d and 0.7 for a metal's p."}, "notes": ["Our DFT code projects the states on free atoms' orbitals, made orthogonal by Löwdin's method, and our own script averages over energy, so counts and shares are approximate.", "A shell's centre is the mean energy of the middle 80% of its filled states, over all its element's atoms, and its marks are the means around their 10% and 90% points. Its count includes its share of the bonds, so a formally empty shell has one too.", "Energies are from the Fermi level, and states are counted down to −12 eV, or −17 for Ti 3d. A shell may have gaps between its marks, so its centre is a mean and needn't be a level. Weight in a distant band can pull a mark far out, and the centre too.", "Densities of states are of both spins, and are converged to about 5%, except beside narrow peaks and in dips. Those at the Fermi level are averaged over about 0.1 eV, so beside a steep edge they take in its tail.", "The rest of the states lies in shells that aren't named, such as most elements' outer s, or in no orbital, as between the atoms. Most metals' empty p shells aren't projected on, so their neighbours' counts and shares take in part of that weight.", "These states are calculated without spin–orbit coupling, which would split Pt 5d."], "structure": {"cell": {"a": 5.524, "c": 3.906}, "sites": [["Ti", "1a", 0, 0, 0], ["Pd", "2f", 0, 0.5, 0], ["Pd", "4k", 0.2456, 0.2456, 0.5], ["Pt", "1c", 0.5, 0.5, 0]], "relaxed_in": "r²SCAN", "starting_structure": "a calculated one from the Alexandria database"}, "values": {"filled_shells": {"Ti 3d": {"electrons_per_atom": 2.6, "centre_eV": -2.5, "lower_mark_eV": -4.8, "upper_mark_eV": -0.4}, "Pd 4d": {"electrons_per_atom": 9.3, "centre_eV": -2.86, "lower_mark_eV": -4.9, "upper_mark_eV": -0.7}, "Pt 5d": {"electrons_per_atom": 9.0, "centre_eV": -2.61, "lower_mark_eV": -5.0, "upper_mark_eV": -0.4}}, "states_at_the_fermi_level_per_eV_per_atom": 0.95, "mean_states_per_eV_per_atom_in_ranges_from_the_fermi_level": {"−1.5 to 0 eV": 1.37, "−0.3 to 0 eV": 1.33, "0 to 0.3 eV": 0.53, "0 to 1.5 eV": 0.71}, "shares_at_the_fermi_level_percent": {"Pd 4d": 63, "Pt 5d": 17, "Ti 3d": 9, "the rest": 11}, "states_at_the_fermi_level_per_eV_per_atom_of_its_element": {"Ti 3d": 0.67, "Pd 4d": 0.8, "Pt 5d": 1.31}}, "ground_state": {"method": "r²SCAN", "program": "our DFT code", "energy_above_hull_meV_per_atom": 63, "magnetic_order": "none"}, "notes_on_the_results": {"notes": ["Within 1.5 eV of the Fermi level the density of states, per eV and atom and averaged over about 0.1 eV, is highest (1.77) at −0.35 eV. Within 1.5 eV of the Fermi level it is lowest (0.33) at +0.30 eV."]}, "run_times": {"this_property": ["Our DFT code, r²SCAN single point with density of states (8 atoms, 441 k-points, 2,448-point k-mesh for the density of states): 15 s on 16 vCPUs (AMD EPYC)."]}}